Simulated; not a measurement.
{"formula": "Ba2CaCuMo2F14", "space_group": "C2/c", "property": "relaxed structure and formation energy", "method": {"name": "r²SCAN+U (U = 2.7 eV on Mo)", "program": "dft", "known_error": "On oxides and halides with a U in our tests, it missed measured formation enthalpies by 0.03 eV per atom and volumes by 1% on average. Its competing phases and elements may have used any of our builds. Put on one zero, their energies agreed within 0.13 meV per atom in nine of ten, but about one magnetic run in fifty ended in another state."}, "notes": ["The energies of the metals with a U, and of O₂, F₂ and Cl₂, each have a shift that is fitted to measured formation enthalpies.", "In our tests on fluorides of Cr and Co, the method favoured the metal's higher valence by about 0.2 eV per metal atom, which bears on the energy above the hull.", "A label such as F1 counts that element's sites, in the structure's order.", "Our list of phases has no other structure of this formula, so none was compared.", "The relaxed crystal is itself among the listed phases, one from the Materials Project.", "The gap in r²SCAN+U may be too narrow, but a U on Mo or W can also open a gap in a crystal that is really a metal.", "r²SCAN+U can choose the wrong magnetic order, or give one to a crystal that really has none."], "caution": "Some of these results are doubtful; see the notes after them.", "values": {"formation_energy_eV_per_atom": -3.324, "energy_above_hull_meV_per_atom": 10, "band_gap_eV": 1.34, "gap_is_direct": true, "least_direct_gap_eV": 1.34, "density_g_per_cm3": 4.81, "volume_Å3_per_atom": 14.43, "magnetic_order": "ferrimagnetic", "kind_of_order_is_decided_in_this_method": false, "net_moment_μB_per_formula_unit": 5.0, "dimensions_of_bonding": 3, "is_polar": false, "nearest_neighbours_Å": {"Cu–F": 1.88, "Mo–F": 2.03, "Ca–F": 2.3, "Ba–F": 2.63}, "neighbours": {"Ba": "10 F at 2.63 to 2.98 Å [1 more F at 3.42 Å]", "Ca": "8 F (4 at 2.30, 2 at 2.31 and 2 at 2.62 Å)", "Cu": "6 F (2 at 1.88, 2 at 1.95 and 2 at 2.43 Å) [CuF₆ octahedron, uneven bonds, angles 82 to 98°]", "Mo": "6 F at 2.03 to 2.08 Å [MoF₆ octahedron, angles 84 to 103°]", "F1 and F4": "1 Mo at 2.06 to 2.07 Å, 1 Ca at 2.30 to 2.31 Å and 1 Ba at 2.63 to 2.85 Å", "F2": "1 Cu at 1.88 Å, 1 Ca at 2.30 Å and 1 Ba at 2.74 Å", "F3": "1 Cu at 1.95 Å, 1 Mo at 2.08 Å (Cu–F–Mo 127°) and 1 Ba at 2.94 Å", "F5": "1 Mo at 2.07 Å, 1 Cu at 2.43 Å (Mo–F–Cu 117°) and 2 Ba at 2.76 and 2.85 Å", "F6": "1 Mo at 2.06 Å, 1 Ca at 2.62 Å and 2 Ba at 2.78 and 2.87 Å", "F7": "1 Mo at 2.03 Å and 2 Ba at 2.71 and 2.98 Å"}, "shortest_distances_of_other_pairs_Å": {"Ca–Mo": 3.54, "Cu–Mo": 3.61, "Ba–Mo": 3.64, "Ca–Cu": 3.82, "Ba–Cu": 3.93}, "lowest_mixture_of_other_formulas": [{"formula": "BaMoF6", "space_group": "P-1", "share_of_atoms": 0.8, "formation_energy_eV_per_atom": -3.37, "structure_is_by_analogy": true}, {"formula": "CaF2", "space_group": "Fm-3m", "share_of_atoms": 0.15, "formation_energy_eV_per_atom": -4.259, "structure_is_from": "the Materials Project"}, {"formula": "Cu", "share_of_atoms": 0.05}], "energy_above_that_mixture_meV_per_atom": 10}, "structure": {"cell": {"a": 14.027, "b": 5.423, "c": 15.175, "beta": 90.23}, "sites": [["Ba", "8f", 0.1857, 0.4198, 0.1231], ["Ca", "4e", 0, 0.9238, 0.25], ["Cu", "4a", 0, 0, 0], ["Mo", "8f", 0.1211, 0.4724, 0.3759], ["F", "8f", 0.0142, 0.4135, 0.6584], ["F", "8f", 0.0424, 0.0782, 0.1147], ["F", "8f", 0.0834, 0.2855, 0.4902], ["F", "8f", 0.1205, 0.1969, 0.2818], ["F", "8f", 0.1415, 0.2298, 0.9589], ["F", "8f", 0.1633, 0.2992, 0.7749], ["F", "8f", 0.2403, 0.1068, 0.5974]], "relaxed_in": "r²SCAN+U (U = 2.7 eV on Mo)", "before_relaxation": {"source": "a calculated one from the Materials Project", "space_group": "C2/c", "cell": {"a": 14.376, "b": 5.54, "c": 15.49, "beta": 90.53}, "sites": [["Ba", "8f", 0.1843, 0.4177, 0.1235], ["Ca", "4e", 0, 0.9235, 0.25], ["Cu", "4a", 0, 0, 0], ["Mo", "8f", 0.1213, 0.4696, 0.376], ["F", "8f", 0.0129, 0.4127, 0.6587], ["F", "8f", 0.0432, 0.0766, 0.1145], ["F", "8f", 0.0822, 0.2874, 0.4893], ["F", "8f", 0.1191, 0.1923, 0.2832], ["F", "8f", 0.1447, 0.233, 0.9578], ["F", "8f", 0.1652, 0.3049, 0.7754], ["F", "8f", 0.2412, 0.1156, 0.5976]]}}, "notes_on_the_results": {"notes": ["DFT reaches this structure both by itself and after a learned potential has taken the relaxation's first steps. No distortion of lower symmetry was looked for, except any that an order of spins or orbitals brings, so the crystal may be unstable against one.", "The hull is built from a list of measured and predicted phases of these elements, in the same method. Most of those were relaxed by a learned potential and then loosely by DFT, which in a few left the potential's cell as it was. Where a further search of such a phase's structure and magnetic order ended lower and lowers the hull, that result counts.", "Through its 10 F, Ba shares a face with 1 Mo, edges with 1 Ba, 2 Ca, 1 Cu and 2 Mo, and corners with 4 Ba, 1 Ca, 2 Cu and 2 Mo. Through its 8 F, Ca shares edges with 4 Ba and 2 Mo, and corners with 2 Ba, 2 Cu and 2 Mo. Through its 6 F, Cu shares edges with 2 Ba, and corners with 4 Ba, 2 Ca and 4 Mo. Through its 6 F, Mo shares a face with 1 Ba, edges with 2 Ba and 1 Ca, and corners with 2 Ba, 1 Ca and 2 Cu.", "The formation energy is relative to bcc Ba, fcc Ca, fcc Cu, Mo's fitted energy and F₂'s fitted energy.", "The magnetic order is undecided, since the lowest states are too close to rank with confidence.", "Occupations of the d shells' natural orbitals, out of 1 for each spin, with U = 2.7 eV on Mo: Mo, majority 0.99, 0.98, 0.97, 0.24, 0.23 and minority 0.21, 0.20, 0.10, 0.09 × 2.", "The band gap is direct, at the zone-boundary point k = (1, 0, 0). Both edges of the gap belong to the majority spin. The valence bands are as high at the zone-boundary point k = (0.5, 0.5, 0), to within 0.01 eV. Here k is in the reciprocal axes of the conventional cell."]}, "run_times": {"relaxation_and_ground_state": ["The learned potential PET-MAD, first guess at the structure, which DFT may not use (40 atoms): 25 s on 4 vCPUs (AMD EPYC).", "r²SCAN+U single point, 27 runs (spin-polarised): from 13 s (40 atoms, 16 k-points) to 2.0 min (40 atoms, 80 k-points) on 16 vCPUs, summing to 13 min.", "r²SCAN+U single point (40 atoms, 12 k-points, light settings): 39 s on 4 vCPUs (Intel Xeon).", "r²SCAN+U search for the lowest filling of the orbitals (40 atoms, 5 k-points, spin-polarised, light settings): 12 min on 4 vCPUs (Intel Xeon).", "r²SCAN+U relaxation, 4 runs (40 atoms, spin-polarised): from 27 s (24 k-points, 4 steps) to 1.9 min (80 k-points, 11 steps) on 16 vCPUs, summing to 4.4 min.", "r²SCAN+U single point with band energies, 2 runs (40 atoms, 80 k-points, spin-polarised): 81 s (bands at 12 k-points) and 1.9 min (bands at 37 k-points) on 16 vCPUs (Intel Xeon).", "Together these used 6.3 vCPU-hours."]}}